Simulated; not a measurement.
{"formula": "Ba2SmInSe5", "space_group": "Cmc2_1", "property": "surface energy and band edges", "of": {"face": "(0 4 1)", "terminations": ["half a plane of Se, with Se at 0.35 Å and BaSe at 0.66 Å beneath it as cut", "half a plane of Se, with 2 Se at 0.80 Å beneath it as cut"]}, "method": {"name": "r²SCAN+rVV10 on a slab", "program": "our DFT code", "known_error": "We haven't tested such a face's values against measurement."}, "notes": ["The cut leaves half of one plane on each side, and a face that ends in a whole plane can have very different values.", "The cut breaks 10.7 Ba–Se (3.27 to 3.86 Å), 2.1 Sm–Se (2.80 to 3.11 Å) and 0.8 In–Se (2.71 Å) bonds per nm², for the two new faces together.", "The slab's two sides differ, so its energy and stress are their means, and any pair of numbers is in the order of the terminations.", "The slab is bare and stoichiometric. A learned potential (PET-OMat) chose its cut and starting positions, from which r²SCAN+rVV10 relaxed it, with its middle held. A reconstruction may have been missed.", "The remaining notes are on the crystal's structure and ground state.", "Sm is calculated as trivalent, with its 4f electrons held in the core, so their moment and levels are left out. Its PAW file is pslibrary's, regenerated with an added f projector that was set by agreement with VASP.", "Sm's empty 4f level may really lie below the conduction band, and narrow the gap.", "The gap in r²SCAN+rVV10 is typically 20 to 30% too narrow, by our tests."], "caution": "Some of these results are doubtful; see the notes after them.", "structure": {"cell": {"a": 4.302, "b": 18.905, "c": 13.325}, "sites": [["Ba", "4a", 0, 0.1164, 0], ["Ba", "4a", 0, 0.1312, 0.3675], ["Sm", "4a", 0, 0.211, 0.6646], ["In", "4a", 0, 0.4486, 0.2449], ["Se", "4a", 0, 0.0481, 0.6322], ["Se", "4a", 0, 0.2909, 0.021], ["Se", "4a", 0, 0.3143, 0.3158], ["Se", "4a", 0, 0.3588, 0.6813], ["Se", "4a", 0, 0.4948, 0.9166]], "relaxed_in": "r²SCAN+rVV10", "starting_structure": "a measured one from the Crystallography Open Database", "slab": {"atoms": 180, "thickness_A": 22.3, "surface_cell": {"a": 8.6, "b": 28.36, "gamma": 85.6}}}, "values": {"mean_surface_energy_J_per_m2": 0.7, "ionisation_energy_eV": null, "electron_affinity_eV": null, "mean_tensile_surface_stress_averaged_over_directions_N_per_m": 0.0, "outer_atoms_move_out_from_slab_middle_A": [{"Se": -0.07}, {"Se": -0.12}]}, "ground_state": {"method": "r²SCAN+rVV10", "program": "our DFT code", "energy_above_hull_meV_per_atom": 0, "magnetic_order_without_4f_moments": "none"}, "notes_on_the_results": {"notes": ["Once relaxed, the slab seems to have an electric field inside, which tilts its levels from one face to the other. So its levels are unreliable, and aren't given as values.", "Relaxing forms new In–Se bonds of 2.58 Å in place of severed ones.", "It moves In atoms by up to 1.2 Å, so the values are of a face that has rearranged, and may no longer end as it was cut.", "The slab has a gap of at most 0.2 eV, because its faces have states of their own or charge passes between them. Moments or a larger reconstruction could widen the gap and lower the energy.", "Another cut of this face, which the learned potential puts about as low or lower, wasn't calculated to the end or failed a check."]}, "run_times": {"this_property": ["The learned potential PET-OMat, first guess at the structure, which DFT may not use (18 atoms): 8 s on 4 vCPUs (Intel Xeon).", "The learned potential PET-OMat, screening and relaxations of candidate slabs, 5 runs (at most 128 atoms): from 50 s (1 face) to 5.0 min (14 faces) on 16 vCPUs, summing to 12 min.", "Our DFT code, r²SCAN+rVV10 relaxation in a fixed cell (36 atoms, 8 k-points, cell with vacuum, 7 steps): 6.3 min on 4 vCPUs (Intel Xeon 6975P-C).", "Our DFT code, r²SCAN+rVV10 relaxation in a fixed cell, 5 runs (cell with vacuum): from 76 s (54 atoms, 8 k-points, 5 steps) to 25 min (180 atoms, 3 k-points, 8 steps) on 16 vCPUs (Intel Xeon), summing to 41 min.", "Our DFT code, r²SCAN+rVV10 relaxation in a fixed cell (90 atoms, 18 k-points, cell with vacuum, 8 steps): 13 min on 32 vCPUs (Intel Xeon).", "Our DFT code, r²SCAN+rVV10 single point, 9 runs: from 47 s (18 atoms, 30 k-points) to 7.0 min (54 atoms, 10 k-points, cell with vacuum) on 4 vCPUs (Intel Xeon), summing to 17 min.", "Our DFT code, r²SCAN+rVV10 single point, 4 runs: from 6 s (54 atoms, 21 k-points, cell with vacuum) to 19 s (108 atoms, 18 k-points, cell with vacuum) on one H100 GPU, summing to 44 s.", "Our DFT code, r²SCAN+rVV10 single point, 19 runs: from 16 s (36 atoms, 8 k-points, cell with vacuum) to 24 min (90 atoms, 26 k-points, cell with vacuum) on 16 vCPUs, summing to 2.2 h.", "Our DFT code, r²SCAN+rVV10 single point (180 atoms, 14 k-points, cell with vacuum): 39 min on 32 vCPUs (Intel Xeon).", "Our DFT code, r²SCAN+rVV10 single point with band energies, 2 runs (cell with vacuum): 7.1 min (54 atoms, 21 k-points, bands at 21 k-points) and 20 min (90 atoms, 26 k-points, bands at 14 k-points) on 16 vCPUs (Intel Xeon).", "Our DFT code, r²SCAN+rVV10 single point with band energies, 2 runs (18 atoms, 20 k-points, bands at 1 k-point): 24 to 41 s each on 4 vCPUs (Intel Xeon).", "Our DFT code, r²SCAN+rVV10 single point with band energies (180 atoms, 4 k-points, bands at 11 k-points, cell with vacuum): 20 min on 32 vCPUs (Intel Xeon).", "Our DFT code, HSE06 single point (18 atoms, 20 k-points): 3.4 min on 32 vCPUs (Intel Xeon).", "Our DFT code, HSE06 single point, unfinished (36 atoms, 8 k-points, cell with vacuum): 10 h on 16 vCPUs (Intel Xeon).", "Our DFT code, HSE06 single point, out of memory (108 atoms, 2 k-points, cell with vacuum): 23 s on 16 vCPUs (Intel Xeon).", "Together these used 259 vCPU-hours and 44 s of an H100.", "These runs were for 7 cuts of its faces together."]}}